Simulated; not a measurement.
{"formula": "AgInO2", "space_group": "R-3m", "property": "the gap in a hybrid made for molecules, with unscreened exchange at long range", "method": {"name": "a long-range corrected hybrid, starting from the crystal as relaxed in r²SCAN", "program": "dft", "settings": {"hybrid": "LC-wPBE"}, "run_in": "LC-ωPBE", "as_run": ["The DFT code calculated the crystal as relaxed in r²SCAN, with no atom moved, in LC-ωPBE, which has no exact exchange at short range and 100% at long range, on PBE."], "in_general": "CAM-B3LYP (Yanai et al., 2004) and LC-ωPBE (Vydrov and Scuseria, 2006) lack a crystal's screening. Spin–orbit coupling and zero-point motion are left out. Allowing for those, in our tests CAM-B3LYP's gaps were 1 to 3 eV too wide in semiconductors and main-group oxides, and LC-ωPBE's 4 to 5, reaching 5 and 7 with partly filled d shells. CAM-B3LYP was within about 1 eV in alkali halides and alkaline-earth fluorides. The DFT code gives the levels and the moments. Our own scripts find the band edges, taking levels between the k-mesh's points from a like hybrid of shorter range."}, "notes": ["The DFT code calculated the crystal as relaxed in r²SCAN, with no atom moved, in LC-ωPBE, which has no exact exchange at short range and 100% at long range, on PBE."], "structure": {"cell": {"a": 3.284, "c": 18.951}, "sites": [["Ag", "3a", 0, 0, 0], ["In", "3b", 0, 0, 0.5], ["O", "6c", 0, 0, 0.11]], "relaxed_in": "r²SCAN", "starting_structure": "a measured one from the Crystallography Open Database"}, "values": {"band_gap_by_LC-ωPBE_in_eV": 6.92}, "notes_on_the_results": {"notes": ["Band gap (LC-ωPBE): 6.92 eV, indirect, from the zone-boundary point k = (0, 0.5, 1) to Γ. The least direct gap is 7.97 eV, at Γ. r²SCAN's own gap is 0.73 eV, from a point near k = (0.16, 0.42, 1) to Γ, and its least direct gap is 1.51 eV. Here k is in the reciprocal axes of the conventional cell."]}, "run_times": {"this_calculation": ["LC-ωPBE single point (4 atoms, 256 k-points): 26 s on 16 vCPUs (AMD EPYC).", "The DFT code, double-range-separated hybrid single point with band energies (4 atoms, 256 k-points, bands at 3 k-points): 19 s on 16 vCPUs (AMD EPYC).", "Together these used 12 vCPU-minutes."]}}